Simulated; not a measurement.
{"formula": "Zr6RuN4", "space_group": "Cmcm", "property": "plasma frequency and Fermi velocity", "method": {"name": "r²SCAN", "program": "The DFT code and BoltzTraP2 26.3.1", "known_error": "In our tests on 28 metals, its plasma frequencies missed the measured ones by 13% in the median and were mostly too high, most of all in the magnets Fe and FeSn, at 1.7 and 2.6 times the measured."}, "notes": ["BoltzTraP2 interpolated the bands from 2244 irreducible k-points. The sums over the Fermi surface are at 300 K, without spin–orbit coupling. The plasma frequency is Drude's, unscreened. All electrons are taken to have one mean free path λ, which isn't calculated. Correlations that make electrons heavier are left out."], "values": {"plasma_frequency_eV": 3.5, "rms_fermi_velocity_1e5_m_per_s": 4.24, "resistivity_times_mean_free_path_1e-16_ohm_m2": 17.9, "lowest_plasma_frequency_eV": 2.5, "highest_plasma_frequency_eV": 4.02, "resistivity_times_mean_free_path_along_best_axis_1e-16_ohm_m2": 14.5, "resistivity_times_mean_free_path_along_worst_axis_1e-16_ohm_m2": 30.7}, "structure": {"cell": {"a": 3.275, "b": 11.057, "c": 17.297}, "sites": [["Zr", "4a", 0, 0, 0], ["Zr", "4c", 0, 0.1539, 0.25], ["Zr", "8f", 0, 0.2753, 0.5804], ["Zr", "8f", 0, 0.4579, 0.1518], ["Ru", "4c", 0, 0.8365, 0.25], ["N", "8f", 0, 0.0945, 0.1193], ["N", "8f", 0, 0.3607, 0.0381]], "relaxed_in": "r²SCAN", "starting_structure": "a calculated one from the Alexandria database"}, "ground_state": {"method": "r²SCAN", "program": "dft", "energy_above_hull_meV_per_atom": 35, "magnetic_order": "none"}, "notes_on_the_results": {"notes": ["The plasma frequency is 4.02 eV along a, 3.78 along b and 2.50 along c, with a root mean square of 3.50. On their own k-mesh, these sums have 0.37 states per eV and atom at the Fermi level.", "The resistivity times λ is 14.5 × 10⁻¹⁶ Ω m² along a, 15.2 along b and 30.7 along c, with a harmonic mean of 17.9."]}, "run_times": {"this_property": ["r²SCAN single point with band energies, 11 runs (22 atoms, 160 k-points): from 16 s (bands at 72 k-points) to 1.7 min (bands at 873 k-points) on 16 vCPUs, summing to 11 min.", "BoltzTraP2, band interpolation and Boltzmann transport, 5 runs (22 atoms, 9 bands): from 3 s (72 irreducible k-points) to 34 s (2,244 irreducible k-points) on 4 vCPUs (AMD EPYC), summing to 52 s.", "Together these used 3.0 vCPU-hours."]}}